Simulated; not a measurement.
{"formula": "Cs3NdHo2Se6", "space_group": "C2/m", "property": "effective masses", "method": {"name": "r²SCAN+rVV10 without spin–orbit coupling or phonons, as the bare bands' conductivity masses, averaged over each edge's carriers at 300 K", "program": "Our DFT code and BoltzTraP2 26.3.1", "known_error": "We have no test with 4f electrons in the core, and in our tests against HSE06 with spin–orbit coupling, r²SCAN's mean masses were 8% off for the electrons of 12 semiconductors and 13% off for the holes of nine, which were mostly too light."}, "notes": ["A carrier's mass is the harmonic mean over directions.", "The distance to the next band is the least at one k-point, among the states within 0.1 eV of the edge.", "Real 4f levels, which are left out, can lie within the gap, and then take the place of a band edge.", "Coordinates of k are in the reciprocal axes of the conventional cell.", "The remaining notes are on the crystal's structure and ground state.", "Nd and Ho are calculated as trivalent, with their 4f electrons held in the core, so those moments and levels are left out. Their PAW files are pslibrary's, regenerated with an added f projector that was set by agreement with VASP.", "The gap in r²SCAN+rVV10 is usually too narrow, but the 4f levels that are left out, above all Pr's and Tb's, can really lie inside a wide gap, and make the real one narrower still."], "structure": {"cell": {"a": 7.342, "b": 12.72, "c": 8.669, "beta": 106.4}, "sites": [["Cs", "2a", 0, 0, 0], ["Cs", "4g", 0, 0.3359, 0], ["Nd", "2d", 0, 0.5, 0.5], ["Ho", "4h", 0, 0.1669, 0.5], ["Se", "4i", 0.2193, 0, 0.6872], ["Se", "8j", 0.2342, 0.3285, 0.6883]], "relaxed_in": "r²SCAN+rVV10", "starting_structure": "a calculated one from the Alexandria database"}, "values": {"electron_mass_mₑ": 0.47, "electron_masses_by_direction_mₑ": {"along a": 0.44, "along b": 0.44, "normal to the ab plane": 0.58}, "electron_density_of_states_mass_mₑ": 1.2, "effective_density_of_conduction_states_at_300_K_per_cm3": 3.2e+19, "conduction_bottom_at": "zone-boundary point k = (0, 1, 0)", "distance_to_the_next_conduction_band_eV": 0.49, "hole_mass_mₑ": 0.79, "hole_masses_by_direction_mₑ": {"along a": 0.56, "along b": 0.56, "normal to the ab plane": 3.9}, "hole_density_of_states_mass_mₑ": 1.4, "effective_density_of_valence_states_at_300_K_per_cm3": 4.4e+19, "valence_top_at": "Γ", "distance_to_the_next_valence_band_eV": 0.0}, "ground_state": {"method": "r²SCAN+rVV10", "program": "our DFT code", "energy_above_hull_meV_per_atom": 6, "magnetic_order_without_4f_moments": "none"}, "notes_on_the_results": {"notes": ["Two bands meet at the valence top, to within 5 meV."]}, "run_times": {"this_property": ["Our DFT code, r²SCAN+rVV10 single point with band energies, 6 runs (12 atoms, 3×3×3 k-mesh): from 11 s (bands at 55 k-points) to 38 s (bands at 293 k-points) on 16 vCPUs (Intel Xeon), summing to 2.2 min.", "BoltzTraP2, band interpolation and Boltzmann transport (12 atoms, 6 bands, 623 irreducible k-points): 43 s on 4 vCPUs (AMD EPYC).", "Together these used 38 vCPU-minutes."]}}